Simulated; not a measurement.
{"formula": "V3O5F", "space_group": "Amm2", "property": "Bader charges", "method": {"name": "r²SCAN+U (U = 1 eV on V), with Bader's analysis of the density", "program": "our DFT code", "known_error": "In our tests on over 100 crystals, our DFT code's and VASP's mean charges of an element differed by 0.01 e in the median, and by about 0.3 e at most, in perchlorates, where our DFT code's match a calculation with all the electrons."}, "notes": ["Sites are numbered by element in the order of the structure's list, and are given only where an element's atoms differ by 0.05 e or more.", "A Bader charge is not an oxidation state: in a salt it's usually smaller, and in an alloy it also counts how the atoms share the space.", "Our own script averages the atoms' charges, and gives any maximum of the density on a bond between two like atoms of a non-metal or metalloid to those atoms.", "The remaining notes are on the crystal's structure and ground state.", "In our tests on oxides, the gap in r²SCAN with a U missed measured ones by 0.5 eV on average, and was about as often too wide as too narrow.", "r²SCAN+U can choose the wrong magnetic order, or give one to a crystal that really has none."], "caution": "The crystal's structure or ground state is in some doubt; see the notes after the results.", "values": {"mean_charges_e": {"V": 2.16, "O": -1.14, "F": -0.78}, "charges_of_unlike_sites_e": {"V1": 2.04, "V2": 2.06, "V3": 2.21, "V4": 2.21, "O1": -1.15, "O2": -1.14, "O3": -1.1, "O4": -1.16, "O5": -1.15}, "mean_basin_volumes_Å3": {"V": 7.3, "O": 11.8, "F": 11.2}}, "structure": {"cell": {"a": 9.064, "b": 6.232, "c": 6.53}, "sites": [["V", "2a", 0, 0, 0], ["V", "2b", 0.5, 0, 0.4973], ["V", "4c", 0.1551, 0, 0.4984], ["V", "4c", 0.3358, 0, 0.9572], ["O", "2a", 0, 0, 0.303], ["O", "2a", 0, 0, 0.6904], ["O", "4c", 0.3342, 0, 0.6921], ["O", "4e", 0.5, 0.1939, 0.9954], ["O", "8f", 0.1755, 0.2044, 0.9957], ["F", "4c", 0.3325, 0, 0.2911]], "relaxed_in": "r²SCAN+U (U = 1 eV on V)", "starting_structure": "a calculated one from the Alexandria database"}, "ground_state": {"method": "r²SCAN+U", "program": "our DFT code", "energy_above_hull_meV_per_atom": 6, "magnetic_order": "ferromagnetic"}, "notes_on_the_results": {"notes": ["The remaining notes are on the crystal's structure and ground state.", "The crystal lies 6 meV per atom above another structure of this formula, one from the Materials Project in space group Pmn2_1."]}, "run_times": {"this_property": ["Our DFT code, r²SCAN+U single point with Bader charges (18 atoms, 192 k-points, spin-polarised): 31 s on 16 vCPUs (AMD EPYC)."]}}